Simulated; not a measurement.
{"formula": "C4H14Br4N2Sn", "space_group": "P2_1/c", "property": "electric field gradients and quadrupole couplings", "method": {"name": "r²SCAN+rVV10", "program": "dft", "known_error": "In our tests on 74 crystals, 83 quadrupole couplings of various elements lay typically 10% from the measured ones, and within 25% four times in five, though small ones can be far off."}, "notes": ["The gradients are for atoms at rest. Vzz is the tensor's principal value of largest size. A coupling is the size of eQVzz/h, for the isotope's tabulated quadrupole moment Q (Stone, IAEA, INDC(NDS)-0833, 2021). A site's number counts its element's sites in the structure's order.", "Spin–orbit coupling is left out, which can move the gradients at and beside Sn. In our tests it moved some heavy elements' by next to nothing, and Bi's in Bi₂Se₃ by over half.", "Our tests had no ²H, and no ¹⁴N in a molecule. Where water or a CH₃, NH₃ or NH₄ group turns, a measured coupling is an average, and can be far smaller.", "The remaining notes are on the crystal's structure and ground state.", "In a crystal of molecules, the gap in r²SCAN+rVV10 was typically 35 to 45% narrower than by G₀W₀ in our tests."], "values": {"sites": {"N": {"Vzz_1e21_V_per_m2": -3.92, "asymmetry": 0.46, "isotope": "14N", "quadrupole_coupling_size_MHz": 1.94, "highest_NQR_line_MHz": 1.68}, "H1": {"Vzz_1e21_V_per_m2": 2.72, "asymmetry": 0.07, "isotope": "2H", "quadrupole_coupling_size_MHz": 0.188, "highest_NQR_line_MHz": 0.144}, "H2": {"Vzz_1e21_V_per_m2": 2.72, "asymmetry": 0.07, "isotope": "2H", "quadrupole_coupling_size_MHz": 0.188, "highest_NQR_line_MHz": 0.144}, "H3": {"Vzz_1e21_V_per_m2": 2.72, "asymmetry": 0.07, "isotope": "2H", "quadrupole_coupling_size_MHz": 0.188, "highest_NQR_line_MHz": 0.144}, "H4": {"Vzz_1e21_V_per_m2": 2.76, "asymmetry": 0.08, "isotope": "2H", "quadrupole_coupling_size_MHz": 0.191, "highest_NQR_line_MHz": 0.147}, "H5": {"Vzz_1e21_V_per_m2": 2.71, "asymmetry": 0.07, "isotope": "2H", "quadrupole_coupling_size_MHz": 0.187, "highest_NQR_line_MHz": 0.143}, "H6": {"Vzz_1e21_V_per_m2": 3.1, "asymmetry": 0.06, "isotope": "2H", "quadrupole_coupling_size_MHz": 0.214, "highest_NQR_line_MHz": 0.164}, "H7": {"Vzz_1e21_V_per_m2": 2.67, "asymmetry": 0.08, "isotope": "2H", "quadrupole_coupling_size_MHz": 0.185, "highest_NQR_line_MHz": 0.142}, "Sn": {"Vzz_1e21_V_per_m2": 3.41, "asymmetry": 0.59}, "C1": {"Vzz_1e21_V_per_m2": 3.5, "asymmetry": 0.1}, "C2": {"Vzz_1e21_V_per_m2": 3.56, "asymmetry": 0.07}, "Br1": {"Vzz_1e21_V_per_m2": 40.8, "asymmetry": 0.09, "Vzz_axis": "towards a neighbouring Sn", "isotope": "79Br", "quadrupole_coupling_size_MHz": 304, "highest_NQR_line_MHz": 152}, "Br2": {"Vzz_1e21_V_per_m2": 36.3, "asymmetry": 0.16, "Vzz_axis": "towards a neighbouring Sn", "isotope": "79Br", "quadrupole_coupling_size_MHz": 271, "highest_NQR_line_MHz": 136}}}, "structure": {"cell": {"a": 6.492, "b": 11.888, "c": 8.13, "beta": 95.46}, "sites": [["N", "4e", 0.2581, 0.078, 0.1687], ["H", "4e", 0.1204, 0.1115, 0.3878], ["H", "4e", 0.1809, 0.2497, 0.1702], ["H", "4e", 0.2163, 0.528, 0.8713], ["H", "4e", 0.3187, 0.2062, 0.0015], ["H", "4e", 0.3921, 0.0858, 0.4142], ["H", "4e", 0.3799, 0.0305, 0.1367], ["H", "4e", 0.4515, 0.22, 0.2022], ["Sn", "2a", 0, 0, 0], ["C", "4e", 0.2453, 0.0604, 0.3474], ["C", "4e", 0.305, 0.1966, 0.1332], ["Br", "4e", 0.1652, 0.6914, 0.5926], ["Br", "4e", 0.2518, 0.0124, 0.7686]], "relaxed_in": "r²SCAN+rVV10", "starting_structure": "a measured one from the Crystallography Open Database"}, "ground_state": {"method": "r²SCAN+rVV10", "program": "dft", "energy_above_hull_meV_per_atom": 106, "magnetic_order": "none"}, "notes_on_the_results": {"notes": ["By Löwdin's projections, Br1's p orbital along the axis of Vzz holds 1.56 electrons, and the two across it 1.94 each on average; Br2's p orbital along the axis of Vzz holds 1.59 electrons, and the two across it 1.93 each on average. These counts move charge from anions to cations, so they compare only between sites with like neighbours, and to about 0.03 electron. In our tests such counts followed large changes of a gradient, but not always those of about 10%."]}, "run_times": {"this_property": ["r²SCAN+rVV10 single point with electric field gradients (50 atoms, 72 k-points): 23 s on 16 vCPUs (Intel Xeon).", "r²SCAN+rVV10 single point (50 atoms, 72 k-points): 23 s on 16 vCPUs (AMD EPYC).", "Together these used 12 vCPU-minutes."]}}